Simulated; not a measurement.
{"formula": "NbV4Ni4P4", "space_group": "I4/m", "property": "magnetic moments under pressure", "method": {"name": "r²SCAN, from cells of slightly less and more volume with the shape and atoms relaxed, at 0 K", "program": "dft", "known_error": "In our tests of r²SCAN on three strongly magnetic metals, the net moment's fall with pressure was within 12% of the measured one in two of them, but three times too small in YFe₂, and in 29 crystals whose d ln m/d ln V was 1 or more, another meta-GGA found no magnetic order in half, and typically differed by a factor of two in the rest."}, "caution": "The crystal's structure or ground state is in some doubt; see the notes after the results.", "structure": {"cell": {"a": 9.611, "c": 3.394}, "sites": [["Nb", "2a", 0, 0, 0], ["V", "8h", 0.3057, 0.3703, 0], ["Ni", "8h", 0.1089, 0.588, 0], ["P", "8h", 0.0618, 0.2552, 0]], "relaxed_in": "r²SCAN", "starting_structure": "a calculated one, made by putting other elements into a structure from the Materials Project or the Crystallography Open Database and relaxing it with the learned potential PET-OMat"}, "values": {"log_moment_slope_with_log_volume": 19.6, "hydrostatic_bulk_modulus_GPa": 210}, "ground_state": {"method": "r²SCAN", "program": "dft", "energy_above_hull_meV_per_atom": 48, "magnetic_order": "antiferromagnetic", "kind_of_order_is_decided_in_this_method": false}, "notes_on_the_results": {"notes": ["With 2% less and more volume (steps of 0.02 in ln V), and the shape and atoms relaxed, in the same magnetic order, the pressure changes by +4.41 and −3.98 GPa, which is a bulk modulus of 210 GPa. Each 1% of volume changes a by 0.33% and c by 0.33%.", "The integral of the spin density's size, which is 0.16 μB per atom, changes by −43.56% when squeezed and by +34.98% when stretched, so d ln m/d ln V is 19.64.", "The remaining notes are on the crystal's structure and ground state.", "The magnetic order is undecided, since the lowest states are too close to rank with confidence. Only some starts reach its moments, and DFT often gives such a metal moments that the real one lacks, so this one's may not be real."]}, "run_times": {"this_property": ["r²SCAN relaxation in a fixed cell, 8 runs (13 atoms, 625 k-points, spin-polarised): from 71 s (2 steps) to 5.5 min (3 steps) on 16 vCPUs, summing to 18 min."]}}